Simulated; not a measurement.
{"film": "amorphous In–Ga–Zn oxide (In:Ga:Zn = 2:1:3)", "defect": "one added H", "method": "Plane-wave PAW DFT in VASP 6.6.1, with the potentials In_d, Ga_d_GW, Zn, O and H, at 450 eV, in a periodic amorphous cell of about 72 metal atoms, made self-consistent at the one k-point (¼, ¼, ¼). Each run begins with a rough one in PBEsol, which in a charged cell gives a BRMIX warning, as it starts from neutral atoms. Every run is a single point at a structure that r²SCAN relaxed in our DFT code, in a cell that a learned potential had quenched. A defect's structure is a minimum from a search about one site. It needn't be the lowest there, nor its charge the stable one. The cell has one defect for about 100 O, and a uniform background cancels any charge. Its O are matched to the perfect film's by the least movement, which also names any vacant site, and a distance from the defect is from the nearest of that site and its H. r²SCAN and LAK are meta-GGAs, and HSE06 is a screened hybrid. A shift is a core electron's binding energy, as XPS sees it, less its element's mean in the perfect cell. An initial-state shift has no hole, and is that of the depth of r²SCAN's 1s level, for the metals too. A shift with the hole comes from the cost in total energy of taking an electron from one atom's O 1s, In 3d, Ga 2p or Zn 2p shell and out of the cell, while the valence electrons relax, without spin, and the atoms and the other core electrons are held. That cost less the 1s level's depth is set against its mean over eight O, or two atoms of that metal, drawn at random from the perfect cell, and the difference is added to the initial-state shift. A defect's cell is aligned with the perfect one on the levels of the half of the atoms that lie furthest from the defect. The atoms described are any hydroxyl's O, the nearest metal to any H on metal and, where electrons are trapped, the nearby metal or pair of metals whose spheres gain most s electrons in r²SCAN. Beside an H, those must also match the metals that hold the electrons in our DFT code. If that leaves no O or no metal, the most changed one is added, which is that within 4 Å whose 1s level the defect moves most, up or down. In, Ga and Zn count as bonded to O within 2.65, 2.35 and 2.5 Å, and to H within 2.45, 2.2 and 2.25, and H to O within 1.3.", "film's_making": "The film is modelled by 7 cubic, periodic and stoichiometric cells of 162 atoms, with no surface and no hydrogen of their own. A learned potential cooled each from a melt, at 10 K/ps from 1,900 to 700 K, at no pressure. 3 more of this film's cells were dropped for beginning to crystallise. r²SCAN relaxed the cells to zero pressure, though a cube keeps a shear stress of about 1 GPa, and aged them: it put a vacancy (neutral, and +2) or a proton at each O, or a hydride beside each metal atom, relaxed, undid that and relaxed again, and kept any form that was over 0.04 eV lower with no O–O or metal–metal bond. A wider search can still find lower ones. A sputtered or ALD film isn't made so, and its structure may differ.", "known_errors": "An initial-state shift can have the wrong sign beside a defect: in our first 450 or so defects, r²SCAN's hole added 0.4 to 1.0 eV at a hydroxyl, and took 0.3 to 1.0 eV from a metal with trapped electrons, 0.2 ± 0.1 from a hydride's metal and 0.1 ± 0.2 from an O beside a vacancy. Beside a charged defect that was alone, with no free carriers, the shifts would be roughly 0.2 eV higher for each positive charge and lower for each negative one, which can be 100% of them, and that isn't added. The few drawn atoms leave the zero of the shifts with a hole unsure by about 0.04 eV, or 8% of a shift of 0.5 eV. In five defects' cells, a cutoff of 600 eV or four k-points moved r²SCAN's shifts by at most 0.01 eV, or 2% of their mean size. Between gases, such shifts were within about 5% of those of PySCF with all electrons, though each metal had only two or three gases. No larger cell was tried, and no second code has repeated a film.", "lab_check": "Against hydroxyls' measured O 1s shifts in eight crystalline hydroxides and oxyhydroxides, r²SCAN's were 14% (0.16 eV) off on average, mostly too small, which passes our bar of 25%. LAK's and HSE06's were 12% off. In amorphous InGaZnO₄, ZnGa₂O₄ and ZnAl₂O₄, seven separations of O 1s from a metal's line, less the same in that metal's own oxide, were 92% (0.23 eV) off in r²SCAN, which misses that bar, though the sources themselves scatter by 0.1 to 0.3 eV. The shifts of metal–metal bonds in GaSe and InSe had the right sign and were 33% too small, but are too few for a test. No shift at a vacancy or a hydride was checked.", "series": "XPS shifts: added H atoms in amorphous In–Ga–Zn oxide (In:Ga:Zn = 2:1:3)", "cell": {"name": "cell 4, site 84", "atoms_with_no_defect": "In24 Ga12 Zn36 O90", "side_Å": 12.63, "film's_density_g/cm³": 6.06}, "charge": "+1", "hydrogen_is": "a hydroxyl", "atoms_within_4_Å_of_the_defect_or_described_below,_by_their_numbers_in_this_cell,_xyz_in_Å": "H 162: 0.00 0.00 0.00; O 120: -0.77 -0.15 0.64; O 85: 1.12 0.35 -0.93; Zn 44: -0.75 1.58 1.59; Zn 57: 0.49 -0.53 2.38; In 10: -2.02 -1.35 -0.66; O 81: 1.26 -1.86 1.27; Ga 32: 1.72 2.05 -0.44; In 14: 2.56 -0.96 -0.15; In 16: 0.10 0.77 -2.68; O 90: -0.86 -1.08 -2.50; O 95: 0.26 2.89 0.47; O 111: -1.58 1.84 -1.71; O 84: 2.96 0.99 0.74; O 104: -0.72 -3.06 -0.71; O 152: 0.84 1.44 2.78; O 149: 0.86 2.68 -2.15; Zn 67: 0.24 -3.45 0.93; O 127: -2.54 1.45 2.17; Ga 34: -0.88 3.43 -1.02; O 87: -3.08 -1.65 1.23; O 115: 2.07 -2.46 -1.85; Ga 25: 0.32 -3.00 -2.30; O 158: -3.61 -0.21 -1.58", "about_this_form": ["The film doesn't go back once this defect is undone, so its changes include a lasting rearrangement."], "atoms": [{"line": "O 1s of atom 120", "is": "a hydroxyl's O", "neighbours_(and_how_many_O_each_metal_has)": "Zn at 1.98 Å (4 O), In at 2.17 Å (6 O), Zn at 2.19 Å (5 O); H at 1.013 Å", "from_the_defect_Å": 1.01, "in_the_perfect_film": "Zn at 2.06 Å (4 O), Zn at 2.13 Å (5 O), In at 2.14 Å (5 O), In at 2.16 Å (6 O)", "moved_from_there_Å": 0.99, "initial-state_shift_in_r²SCAN_eV": 0.14, "of_which_the_change_from_the_perfect_film_eV": 0.36, "shift_with_the_hole_eV": {"r²SCAN": 0.75, "LAK": 0.86, "HSE06": 0.74}}, {"line": "Zn 2p of atom 57", "is": "the most changed metal within 4 Å", "neighbours": "O at 1.90, 1.91, 2.04, 2.19 and 2.43 Å; nearest metal Zn at 2.58 Å", "from_the_defect_Å": 2.49, "in_the_perfect_film": "O at 1.89, 1.93, 2.00, 2.13 and 2.41 Å; nearest metal Zn at 2.53 Å", "moved_from_there_Å": 0.17, "initial-state_shift_in_r²SCAN_eV": 0.05, "of_which_the_change_from_the_perfect_film_eV": 0.34, "shift_with_the_hole_eV": {"r²SCAN": -0.01, "LAK": -0.01, "HSE06": -0.02}}], "other_atoms_within_4_Å": {"columns": "the atom (and its neighbours), its distance from the defect in Å, its initial-state shift in r²SCAN, and the change in that from the perfect film, in eV", "rows": ["O 85 (In2Ga) 1.49 -0.43 0.10", "Zn 44 (4 O) 2.36 0.36 0.10", "In 10 (6 O) 2.52 -0.14 -0.25", "O 81 (InZn3) 2.58 -0.36 0.24", "Ga 32 (5 O) 2.71 0.08 0.01", "In 14 (6 O) 2.74 -0.64 0.11", "In 16 (5 O) 2.79 0.23 0.12", "O 90 (In2GaZn, was In2Zn) 2.85 0.10 0.08", "O 95 (InGa2Zn) 2.94 0.79 0.12", "O 111 (InGa2) 2.97 -0.02 -0.05", "O 84 (InGaZn2) 3.21 -0.31 0.05", "O 104 (InGaZn2) 3.22 0.21 0.01", "O 152 (InZn4, was Zn4) 3.24 -0.01 0.20", "O 149 (In2Ga2) 3.54 -0.34 -0.12", "Zn 67 (4 O) 3.58 -0.16 0.04", "O 127 (In2Zn2) 3.64 0.04 0.38", "Ga 34 (5 O) 3.69 -0.06 -0.13", "O 87 (In3, was In4) 3.70 0.01 -0.14", "O 115 (InGaZn2) 3.71 0.23 0.01", "Ga 25 (5 O, was 4 O) 3.79 0.10 0.07", "O 158 (In2Ga) 3.95 0.06 -0.07"]}, "initial-state_shifts_in_r²SCAN_of_the_cell's_89_O_other_than_a_hydroxyl's": {"mean_change_from_the_perfect_film_of_the_13_within_4_Å_eV": 0.06, "greatest_eV": {"here": 0.9, "at_the_same_sites_in_the_perfect_film": 0.77}, "number_over_+0.8_eV": {"here": 1, "at_the_same_sites_in_the_perfect_film": 0}}, "rough_addition_to_the_shifts_beside_the_defect_if_it_were_alone,_with_no_background_or_free_carriers,_as_a_point_charge_in_the_film's_calculated_static_permittivity_eV": 0.18, "mean_seconds_for_one_hole_on_16_vCPUs,_with_the_last_two_starting_from_r²SCAN's_orbitals": {"the start in PBEsol": 228, "r²SCAN": 387, "LAK": 440, "HSE06": 2532}, "run_times": ["r²SCAN ground state, with core levels and field gradients, in VASP, 2 runs (162 to 163 atoms): 362 to 672 s each on 16 vCPUs (AMD EPYC, Intel Xeon).", "single points with a core hole in r²SCAN, then LAK, then HSE06, in VASP, 2 runs (163 atoms): 2,626 to 4,552 s each on 16 vCPUs (AMD EPYC, Intel Xeon).", "LAK ground state, with core levels and field gradients, in VASP (163 atoms): 1,107 s on 16 vCPUs (AMD EPYC).", "HSE06 ground state, with core levels and field gradients, in VASP (163 atoms): 2,687 s on 16 vCPUs (Intel Xeon)."]}